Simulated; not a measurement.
{"formula": "GaAlN2", "space_group": "P-4m2", "property": "point defect", "of": {"defect": "Mg on Ga's site"}, "method": {"name": "HSE06 supercell at one k-point, with the atoms held where r²SCAN left them after a search in PBEsol, and corrected for its size", "program": "VASP 6.6.1, with our DFT code for the band gap and the permittivities, and pydefect 0.10.1 for the correction", "known_error": "Only two deep acceptors' levels were checked, which were 0.06 and 0.13 eV deeper than measured; it binds localised holes less deeply than our study in r²SCAN, by up to 2 eV in the widest gaps."}, "notes": ["Charges from +1 to −1 were calculated, in a supercell of 72 atoms whose images lie 9.9 Å apart. There, at one mean-value k-point, away from Γ, VASP relaxed eight defect structures with PBEsol, and then, with r²SCAN, the best at each charge that the defect held. A relaxation stops, often at its first step in the second functional, once it is predicted to gain under 4 meV more in the first or 8 meV in the second, and that gain is counted. One that runs out of steps may have up to 50 meV left. The size correction (after Kumagai and Oba) uses a static permittivity of 8.8 to 8.9 by axis.", "Only the nearest neighbours are listed, so longer bonds may be left out.", "The remaining notes are on the crystal's structure and ground state.", "The gap in r²SCAN is typically 20 to 30% too narrow, by our tests."], "caution": "Some of these results are doubtful; see the notes after them.", "values": {"host_band_gap_eV": 4.17, "stable_charges": [0, -1], "further_charges_may_be_stable": true, "transition_levels": [{"charges": "0/-1", "above_valence_band_eV": null, "below_conduction_band_eV": null}]}, "structure": {"cell": {"a": 3.139, "c": 4.423}, "sites": [["Ga", "1a", 0, 0, 0], ["Al", "1c", 0.5, 0.5, 0.5], ["N", "2g", 0, 0.5, 0.2609]], "relaxed_in": "r²SCAN", "starting_structure": "a calculated one from the Open Quantum Materials Database"}, "ground_state": {"method": "r²SCAN", "program": "our DFT code", "energy_above_hull_meV_per_atom": 16, "magnetic_order": "none"}, "notes_on_the_results": {"notes": ["VASP then ran HSE06 on two of the defect's structures and on the perfect cell, with the atoms held. Those are the states that were stable in r²SCAN or might become so, and the hybrid hasn't tested any other charge. The valence-band top is the perfect cell's highest level, moved by r²SCAN's step from its k-point to the true top, and the gap of 4.2 eV is HSE06's by our DFT code.", "As the Fermi level rises through the gap, the defect's charge goes from 0 to −1. (0/−1) isn't settled: at a charge of 0, the study in r²SCAN, with self-interaction taken out, traps its hole, and the hybrid binds it less than that study does, and by under 0.6 eV if at all, on a structure from that study. It isn't known whether the defect can turn positive.", "Counting from the valence-band top, the study from r²SCAN's energies, in the same gap, has (0/−1) at 0.81 eV. That study's energy at a charge of 0 isn't plain r²SCAN's, whose self-interaction tends to spread a carrier. The trapped hole's energy is taken from its orbital, as calculated in the same structure without that carrier.", "At a charge of −1, it has 4 N at 2.03 Å, where Ga had 4 N at 1.95 Å.", "With self-interaction taken out, the study in r²SCAN traps a hole 0.81 eV from the valence-band top, at a charge of 0. Methods can differ by half an eV or more on such a carrier, even on one structure.", "These further numbers aren't settled. A state at a charge of 0 isn't counted, since a carrier is bound less than in r²SCAN with its self-interaction taken out. If it is counted, then by HSE06's own states, at 0 and −1, (0/−1) lies 0.50 eV above the valence-band top. The energy of so spread a hole depends on the cell. At its one k-point, the perfect crystal's highest filled level lies 0.13 eV below the valence-band top, and the hole gains up to 0.17 eV by exchange with itself.", "No starting structure put a second hole into the first one's distortion, so a state with two may lie lower than any here, which would deepen its level or add one.", "HSE06 often makes so wide a gap too narrow, by a few tenths of an eV or, in the widest, by over 2 eV, so levels may lie further from one edge or both than is given, and one just inside the true gap may be missed.", "The remaining notes are on the crystal's structure and ground state.", "Another structure of this formula, one from the Materials Project in space group P3m1, lies 8 meV per atom below the crystal."]}, "run_times": {"this_property": ["Our DFT code, r²SCAN single point (4 atoms, 192 k-points): 4 s on 4 vCPUs (Intel Xeon).", "Our DFT code, HSE06 single point with band energies (4 atoms, 108 k-points, bands at 1 k-point): 6 s on 16 vCPUs (Intel Xeon).", "Our DFT code, r²SCAN single point with band energies (4 atoms, 567 k-points, bands at 4 k-points): 5 s on 4 vCPUs (Intel Xeon).", "Our DFT code, r²SCAN DFPT Γ-point phonons, permittivity and Born charges with their ground state (4 atoms, 192 k-points, further k-points of its own for the field's response): 11 s on 4 vCPUs (AMD EPYC).", "pydefect, finite-size charge corrections, 11 runs: 1 to 2 s each on 4 vCPUs (AMD EPYC), summing to 21 s.", "Its runs, timed or not, include those on the perfect crystal, and the semilocal search for the defect's structures."]}}